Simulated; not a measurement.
{"formula": "BaZn2Hf2O7", "space_group": "I4/mmm", "property": "lattice thermal conductivity", "of": {"temperature_K": 300}, "method": {"name": "harmonic phonons by finite displacements in r²SCAN", "program": "Our DFT code for the forces and phonopy 4.13 for the interpolation, with our own scripts for the force constants and sums", "known_error": "In our tests of r²SCAN, 11 of 136 crystals with a measured structure had an imaginary mode, and in 7 crystals whose lowest mode was at 20i to 73i cm⁻¹, VASP's lay within 9 cm⁻¹ of it."}, "notes": ["Wavevectors q are in the reciprocal axes of the conventional cell.", "The values leave out spin–orbit coupling.", "The remaining notes are on the crystal's structure and ground state.", "The gap in r²SCAN is typically 20 to 30% too narrow, by our tests."], "values": {"conductivity_W_per_m_K": null}, "structure": {"cell": {"a": 4.169, "c": 17.58}, "sites": [["Ba", "2a", 0, 0, 0], ["Zn", "4d", 0, 0.5, 0.25], ["Hf", "4e", 0, 0, 0.3831], ["O", "2b", 0, 0, 0.5], ["O", "4e", 0, 0, 0.2627], ["O", "8g", 0, 0.5, 0.1194]], "relaxed_in": "r²SCAN", "starting_structure": "a calculated one from the Alexandria database"}, "ground_state": {"method": "r²SCAN", "program": "our DFT code", "energy_above_hull_meV_per_atom": 95, "magnetic_order": "none"}, "notes_on_the_results": {"notes": ["No conductivity was calculated, since the Boltzmann equation needs every phonon to be real.", "There are imaginary modes at 2 of the 4 wavevectors that were calculated. The lowest calculated mode is 87i cm⁻¹ at q = (1/2, 1/2, 0). It has 51% of its kinetic energy on O and 44% on Zn. O moves furthest. So the crystal would distort at 0 K, unless zero-point motion prevents it. Heat can make such a structure stable, which harmonic phonons can't show.", "The remaining notes are on the crystal's structure and ground state.", "The crystal's relaxation began in space group Immm with 12 atoms in the primitive cell, and ended within 0.03 Å of the higher symmetry of space group I4/mmm."]}, "run_times": {"this_property": ["Our DFT code, r²SCAN single point, 37 runs: from 12 s (12 atoms, 72 k-points) to 56 s (24 atoms, 36 k-points) on 4 vCPUs (Intel Xeon), summing to 24 min.", "Our DFT code, r²SCAN DFPT permittivity and Born charges with their ground state (12 atoms, 64 k-points, further k-points of its own for the field's response): 6 s on 16 vCPUs (AMD EPYC).", "phonopy, phonon spectrum and thermal properties from given force constants (12 atoms): 4 s on 4 vCPUs (AMD EPYC).", "phonopy, phonon density of states from given force constants (12 atoms): 2 s on 4 vCPUs (AMD EPYC).", "Together these used 96 vCPU-minutes."]}}